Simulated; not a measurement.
{"formula": "Ca3(AsO4)2", "space_group": "C2/m", "property": "phonon spectrum", "method": {"name": "harmonic phonons by finite displacements in r²SCAN", "program": "Our DFT code for the forces and phonopy 4.13 for the interpolation, with our own scripts for the force constants and sums", "known_error": "In our tests of r²SCAN, 11 of 136 crystals with a measured structure had an imaginary mode, and in 7 crystals whose lowest mode was at 20i to 73i cm⁻¹, VASP's lay within 9 cm⁻¹ of it."}, "notes": ["The force constants are from frozen waves at 6 distinct wavevectors, on a superlattice that is at least 11 Å across.", "The LO–TO splitting is from Born charges and ε∞ found by perturbation theory in our DFT code with r²SCAN.", "The optical frequencies at Γ are without the shift of the longitudinal modes.", "The zone's boundary is listed only where a wave doubles the cell.", "The dispersion's lines are in the reciprocal axes of the conventional cell, and run from Γ up to the wave that doubles the primitive cell. A point with * is interpolated, which is least sure for the lowest branches, and can make a real mode imaginary. At ζ = 0 the longitudinal modes have their shift for that direction.", "A negative frequency is an imaginary one.", "Wavevectors q are in the reciprocal axes of the conventional cell.", "The remaining notes are on the crystal's structure and ground state.", "The gap in r²SCAN is typically 20 to 30% too narrow, by our tests."], "caution": "Some of these results are doubtful; see the notes after them.", "structure": {"cell": {"a": 9.881, "b": 6.742, "c": 5.748, "beta": 113.12}, "sites": [["Ca", "2a", 0, 0, 0], ["Ca", "4h", 0, 0.2731, 0.5], ["As", "4i", 0.3154, 0, 0.8696], ["O", "4i", 0.1254, 0, 0.7336], ["O", "4i", 0.3602, 0, 0.1852], ["O", "8j", 0.1302, 0.292, 0.2328]], "relaxed_in": "r²SCAN", "starting_structure": "a calculated one from the Alexandria database"}, "values": {"has_imaginary_modes": true, "most_imaginary_frequency_cm-1": -52, "most_imaginary_at": "Γ", "highest_frequency_cm-1": 886, "optical_frequencies_at_gamma_cm-1": [-52, 68, 138, 160, 187, 187, 191, 195, 208, 216, 217, 230, 262, 262, 278, 301, 303, 327, 348, 349, 351, 389, 399, 428, 430, 438, 461, 471, 715, 752, 802, 803, 805, 807, 815, 822], "highest_longitudinal_frequency_at_gamma_cm-1": 886, "frequencies_at_zone_boundary_cm-1": {"q = (1/2, 1/2, 0)": [-30, 68, 88, 107, 121, 150, 154, 171, 190, 198, 202, 217, 223, 227, 247, 268, 269, 280, 285, 302, 312, 351, 358, 373, 391, 398, 432, 436, 442, 465, 489, 742, 760, 796, 800, 811, 816, 822, 869], "q = (1/2, 1/2, 1/2)": [26, 102, 102, 127, 130, 138, 149, 160, 169, 179, 187, 196, 208, 217, 232, 276, 283, 288, 291, 307, 314, 340, 361, 382, 392, 406, 425, 426, 446, 467, 490, 728, 758, 796, 816, 818, 820, 828, 854], "q = (1, 0, 0)": [54, 94, 114, 132, 134, 145, 148, 154, 186, 194, 196, 209, 209, 211, 251, 258, 268, 273, 304, 317, 318, 367, 373, 386, 388, 407, 423, 426, 440, 446, 483, 732, 792, 798, 805, 812, 821, 823, 847], "q = (0, 0, 1/2)": [67, 81, 88, 118, 126, 132, 149, 155, 162, 181, 202, 206, 209, 221, 223, 228, 279, 283, 285, 301, 304, 345, 364, 388, 393, 407, 423, 431, 463, 479, 493, 729, 750, 798, 803, 805, 814, 826, 879], "q = (1, 0, 1/2)": [80, 88, 95, 102, 111, 142, 152, 153, 166, 181, 189, 207, 224, 234, 256, 261, 278, 283, 284, 294, 322, 369, 371, 375, 381, 410, 438, 442, 444, 449, 468, 747, 756, 799, 812, 816, 822, 830, 846]}, "dispersion_cm-1": {"(ζ, 0, 0)": {"ζ = 0": [-52, 0, 0, 0, 73, 138, 160, 187, 187, 195, 203, 208, 216, 230, 262, 262, 266, 301, 303, 326, 327, 349, 351, 380, 389, 399, 429, 430, 438, 461, 471, 752, 800, 802, 803, 805, 807, 822, 842], "ζ = 1/2*": [52, 64, 70, 82, 106, 135, 160, 174, 185, 190, 192, 208, 223, 241, 247, 257, 279, 284, 295, 303, 336, 357, 367, 387, 393, 395, 428, 429, 433, 457, 477, 742, 796, 799, 801, 810, 816, 821, 845], "ζ = 1": [54, 94, 114, 132, 134, 145, 148, 154, 186, 194, 196, 209, 209, 211, 251, 258, 268, 273, 304, 317, 318, 367, 373, 386, 388, 407, 423, 426, 440, 446, 483, 732, 792, 798, 805, 812, 821, 823, 847]}, "(0, ζ, 0)": {"ζ = 0": [-52, 0, 0, 0, 68, 138, 160, 187, 187, 191, 208, 216, 217, 230, 241, 262, 272, 278, 303, 308, 327, 348, 349, 351, 399, 401, 428, 430, 461, 471, 500, 715, 752, 802, 803, 805, 815, 822, 882], "ζ = 1/2*": [21, 71, 98, 109, 126, 147, 150, 162, 176, 177, 213, 216, 233, 240, 242, 251, 251, 281, 300, 304, 313, 350, 369, 373, 389, 393, 429, 431, 454, 460, 497, 720, 773, 798, 803, 803, 819, 821, 872], "ζ = 1": [54, 94, 114, 132, 134, 145, 148, 154, 186, 194, 196, 209, 209, 211, 251, 258, 268, 273, 304, 317, 318, 367, 373, 386, 388, 407, 423, 426, 440, 446, 483, 732, 792, 798, 805, 812, 821, 823, 847]}, "(0, 0, ζ)": {"ζ = 0": [-52, 0, 0, 0, 68, 138, 160, 187, 187, 195, 208, 216, 216, 220, 230, 262, 262, 284, 301, 327, 339, 349, 351, 356, 389, 408, 430, 438, 461, 471, 473, 725, 752, 802, 803, 807, 814, 822, 882], "ζ = 1/4*": [37, 50, 57, 83, 108, 132, 152, 171, 173, 187, 192, 215, 218, 224, 228, 234, 281, 291, 299, 302, 323, 346, 358, 373, 391, 406, 428, 434, 462, 476, 484, 727, 751, 800, 802, 806, 814, 824, 881], "ζ = 1/2": [67, 81, 88, 118, 126, 132, 149, 155, 162, 181, 202, 206, 209, 221, 223, 228, 279, 283, 285, 301, 304, 345, 364, 388, 393, 407, 423, 431, 463, 479, 493, 729, 750, 798, 803, 805, 814, 826, 879]}}, "density_of_states": {"bin_width_cm-1": 50, "percent_of_modes": [2, 6, 8, 12, 10, 11, 6, 10, 9, 6, 0, 0, 0, 0, 3, 5, 11, 2], "percent_imaginary": 0.2}, "mean_frequency_cm-1": null, "zero_point_energy_meV_per_atom": null, "vibrational_entropy_J_per_K_mol_atoms": null, "isochoric_heat_capacity_J_per_K_mol_atoms": null}, "ground_state": {"method": "r²SCAN", "program": "our DFT code", "energy_above_hull_meV_per_atom": 54, "magnetic_order": "none"}, "notes_on_the_results": {"notes": ["There are imaginary modes at 2 of the 6 wavevectors that were calculated. The lowest calculated mode is 52i cm⁻¹ at Γ. It has 58% of its kinetic energy on Ca, 28% on O and 14% on As. Ca moves furthest. So the crystal would distort at 0 K, unless zero-point motion prevents it. Heat can make such a structure stable, which harmonic phonons can't show.", "The sums over the modes don't count as values, since they need every mode to be real. With every imaginary mode, which is 0.2% of all, taken as a real one of the same size, the sums over the zone give a mean frequency of 375 cm⁻¹, a zero-point energy of 69.8 meV per atom, and at 298 K an entropy of 19.9 and a heat capacity of 18.7 J/(K·mol of atoms). The lowest gap in the spectrum runs from 412 to 419 cm⁻¹.", "The remaining notes are on the crystal's structure and ground state.", "The crystal lies 54 meV per atom above another structure of this formula, one from the Materials Project in space group R3."]}, "run_times": {"this_property": ["Our DFT code, r²SCAN single point, 106 runs: from 14 s (13 atoms, 4×4×4 k-mesh) to 64 s (26 atoms, 32 k-points) on 4 vCPUs (Intel Xeon), summing to 58 min.", "Our DFT code, r²SCAN DFPT permittivity and Born charges with their ground state (13 atoms, 60 k-points, further k-points of its own for the field's response): 15 s on 16 vCPUs (Intel Xeon).", "phonopy, phonon spectrum and thermal properties from given force constants (13 atoms): 9 s on 4 vCPUs (Intel Xeon).", "phonopy, phonon density of states from given force constants (13 atoms): 4 s on 4 vCPUs (Intel Xeon).", "phonopy, phonon dispersion from given force constants (13 atoms): 1 s on 4 vCPUs (Intel Xeon).", "Together these used 3.9 vCPU-hours."]}}